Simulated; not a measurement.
{"conductor": "Ta (bcc)", "boundary": "Σ3 (77-8)/(-1-14)[1-10] asymmetric tilt boundary", "disorientation_deg": 60.0, "series": ["The resistance of grain boundaries in Ta (bcc): the misorientation of the (111) twin, on other planes through [1-10]", "The resistance of the Σ3 (77-8)/(-1-14)[1-10] asymmetric tilt boundary in cubic conductors"], "method": "Landauer transmission at zero bias between two semi-infinite perfect crystals, from plane-wave PAW DFT in our DFT code, in r²SCAN, PBEsol, LAK (the meta-GGA of Lebeda, Aschebrock and Kümmel) and PBEsol+SOC (with spin–orbit coupling), all on one structure. The junction's potential comes from a slab of 191 atoms, with about 15 Å or more of each crystal, k-points that span 38 Å or more, a Gaussian smearing of 0.1 eV and no search for lower electronic states. Each crystal's potential comes from a bulk run of its own. The plane waves fade out smoothly around 330 eV in r²SCAN, 300 eV in PBEsol, 570 eV in LAK and 300 eV in PBEsol+SOC. The conductance per area, G, is averaged over the electrons' energies at 300 K, with the atoms at rest, and is summed over 195 inequivalent k-points in r²SCAN, which the program refined. With G₁ and G₂ the perfect crystals' ballistic conductances, the specific resistance is 1/G − (1/G₁ + 1/G₂)/2, a formula that takes the arriving electrons' directions to be randomised. 1 fΩ m² is 10⁻¹⁵ Ω m². In r²SCAN, PBEsol, LAK and PBEsol+SOC we left out the program's second self-consistent run, at 300 K and on refined k-points.", "structure_found_by": "The clean boundary is flat, ordered and at 0 K. 2,986 trials on interatomic potentials, ranked by the learned potential PET-MAD, proposed its forms. r²SCAN relaxed the best in a periodic bicrystal, whose boundaries are about 13 Å apart, and this is the lowest that ended soundly, or the simplest that ties with it. It was then set between two perfect crystals at r²SCAN's lattice, which were held at the offset of that bicrystal's grains, and r²SCAN relaxed the 20 Å between them again, in a slab with about 7 Å or more of each.", "tests": "On 15 ordered grain boundaries in 11 conductors, 25 Å of each crystal in the slab changed the resistance by at most 0.5%. Relaxing a region about 10 Å thicker around each of those boundaries changed its resistance by at most 2%. As a second code, SIESTA with TBtrans repeated 200 of our smaller ordered boundaries in PBEsol, on the same structures and by the same formula. Of those, 95 had a guest, and 183 were drawn at random. It gave no result on 2 more. Our DFT code's whole resistance differed from SIESTA's by a median 1.3%, and by at most 20%.", "lab_check": "This method missed its lab check. As a share of what measured polycrystals show for each boundary crossed, which is itself uncertain by up to twofold, the median resistance of clean coincidence boundaries was about 90% in Al, 20% in Cu and 20% in Ni. Against less certain measurements it was about 50% in Au and 80% in Mo. Aluminium's coherent twin resisted 9 times as much as in its one measurement, in each of two programs. Earlier studies by this method missed too, as real boundaries in bulk metals resisted more than the calculated ones.", "doubts": ["Some of these results are doubtful; see the notes after them."], "results": {"r²SCAN": {"specific_resistance_fOhm_m2": 0.452, "conductance_per_fOhm_m2": 0.9723, "perfect_crystal's_ballistic_conductance_per_fOhm_m2": {"lower grain": 1.72, "upper grain": 1.75}, "percent_of_channels_reflected": {"lower grain": 43.4, "upper grain": 44.6}, "percent_that_must_reflect_for_want_of_a_channel_at_the_same_wavevector_of_this_cell": {"lower grain": 8.0, "upper grain": 10.0}, "program's_estimate_of_the_k_sum's_error_in_the_conductance_percent": 0.9}, "PBEsol": {"specific_resistance_fOhm_m2": 0.436, "conductance_per_fOhm_m2": 1.003, "perfect_crystal's_ballistic_conductance_per_fOhm_m2": {"lower grain": 1.77, "upper grain": 1.8}, "percent_of_channels_reflected": {"lower grain": 43.2, "upper grain": 44.3}, "percent_that_must_reflect_for_want_of_a_channel_at_the_same_wavevector_of_this_cell": {"lower grain": 7.0, "upper grain": 9.0}, "program's_estimate_of_the_k_sum's_error_in_the_conductance_percent": 0.7}, "LAK": {"specific_resistance_fOhm_m2": 0.477, "conductance_per_fOhm_m2": 0.9244, "perfect_crystal's_ballistic_conductance_per_fOhm_m2": {"lower grain": 1.63, "upper grain": 1.68}, "percent_of_channels_reflected": {"lower grain": 43.2, "upper grain": 44.9}, "percent_that_must_reflect_for_want_of_a_channel_at_the_same_wavevector_of_this_cell": {"lower grain": 8.0, "upper grain": 10.0}, "program's_estimate_of_the_k_sum's_error_in_the_conductance_percent": 0.6}, "PBEsol+SOC": {"specific_resistance_fOhm_m2": 0.445, "conductance_per_fOhm_m2": 0.9914, "perfect_crystal's_ballistic_conductance_per_fOhm_m2": {"lower grain": 1.76, "upper grain": 1.79}, "percent_of_channels_reflected": {"lower grain": 43.6, "upper grain": 44.7}, "percent_that_must_reflect_for_want_of_a_channel_at_the_same_wavevector_of_this_cell": {"lower grain": 7.0, "upper grain": 9.0}, "program's_estimate_of_the_k_sum's_error_in_the_conductance_percent": 0.8}}, "range_across_methods_as_percent_of_their_mean": 8.9, "resistivity_that_one_such_boundary_across_a_line_every_10_nm_would_add_uOhm_cm": {"r²SCAN": 4.52, "PBEsol": 4.36, "LAK": 4.77, "PBEsol+SOC": 4.45}, "copper_calculated_likewise": {"boundary": "Σ5 (210)[001] symmetric tilt boundary", "specific_resistance_fOhm_m2": {"r²SCAN": 0.142, "PBEsol": 0.14, "LAK": 0.146}, "this_boundary's_over_that": {"r²SCAN": 3.2, "PBEsol": 3.1, "LAK": 3.3}}, "the_boundary": {"about": "In r²SCAN, for the clean boundary in the periodic bicrystal. A bond joins atoms within 3.99 Å. An atom is disturbed if its neighbours lie, as a root mean square, over a tenth of the shortest bond from their places in either grain.", "lattice_constants_A": [3.305, 3.305, 3.305], "energy_J_m2": 0.532, "excess_volume_A3_per_A2": 0.05, "repeat's_area_A2": 69.5, "the_boundary's_plane_is": "no mirror or glide plane", "disturbed_atoms_per_nm2": 18.7, "net_bonds_missing_per_nm2": 0.0, "shortest_distances_A": {"bicrystal": {"Ta–Ta": 2.59}, "bulk": {"Ta–Ta": 2.86}}}, "its_electrons": {"method": "r²SCAN", "percent_reflected_at_0.15_eV_below_the_Fermi_level_at_it_and_0.15_eV_above": [45, 44, 45], "least_and_most_Bader_charge_e": {"between_the_crystals": {"Ta": [-0.29, 0.13]}, "in_the_lower_crystal": {"Ta": -0.01}}}, "structure": {"repeat_in_the_plane_A": [[4.6737, 0.0, 0.0], [-2.3369, 14.8717, 0.0]], "lower_crystal": {"fills_the_heights_below_A": 3.667, "vectors_A": [[-4.6737, 0.0, 0.0], [-2.3369, -14.8717, 0.0], [2.3369, 4.0392, 0.2597]], "atoms_A": [["Ta", 1.168, 7.436, 6.912]]}, "atoms_between_A": [["Ta", 3.505, 3.582, 3.772], ["Ta", 1.168, 7.629, 4.052], ["Ta", -1.168, 11.659, 4.324], ["Ta", 3.505, 0.811, 4.568], ["Ta", 1.168, 4.87, 4.825], ["Ta", -1.168, 8.912, 5.107], ["Ta", 1.168, 12.928, 5.374], ["Ta", 1.168, 2.101, 5.602], ["Ta", 3.505, 6.168, 5.872], ["Ta", 1.168, 10.193, 6.159], ["Ta", -1.168, 14.21, 6.408], ["Ta", 3.505, 3.404, 6.619], ["Ta", 1.168, 7.455, 6.922], ["Ta", -1.168, 11.46, 7.219], ["Ta", 3.505, 0.63, 7.413], ["Ta", 1.168, 4.702, 7.669], ["Ta", -1.168, 8.718, 7.992], ["Ta", 1.168, 12.75, 8.239], ["Ta", 1.168, 1.928, 8.428], ["Ta", 3.505, 5.979, 8.701], ["Ta", 1.168, 9.999, 9.039], ["Ta", -1.168, 14.032, 9.261], ["Ta", 3.505, 3.208, 9.395], ["Ta", 1.168, 7.252, 9.79], ["Ta", -1.168, 11.269, 10.085], ["Ta", 3.505, 0.438, 10.216], ["Ta", 1.168, 4.478, 10.515], ["Ta", -1.168, 8.517, 10.853], ["Ta", 1.168, 12.509, 11.097], ["Ta", 1.168, 1.732, 11.279], ["Ta", 3.505, 5.854, 11.533], ["Ta", 1.168, 9.656, 11.946], ["Ta", -1.168, 13.894, 12.126], ["Ta", 3.505, 3.307, 12.156], ["Ta", 1.168, 6.757, 12.776], ["Ta", -1.168, 11.166, 12.923], ["Ta", 3.505, 0.854, 12.988], ["Ta", 1.168, 3.655, 13.626], ["Ta", -1.168, 8.41, 13.691], ["Ta", 1.168, 13.197, 13.819], ["Ta", 3.505, 5.669, 14.44], ["Ta", 1.168, 0.723, 14.516], ["Ta", 1.168, 10.582, 14.585], ["Ta", 3.505, 2.944, 15.214], ["Ta", 1.168, 7.903, 15.314], ["Ta", -1.168, 12.834, 15.321], ["Ta", 1.168, 5.169, 15.998], ["Ta", 3.505, 0.194, 16.048], ["Ta", -1.168, 10.089, 16.075], ["Ta", 1.168, 2.409, 16.777], ["Ta", 3.505, 7.34, 16.814], ["Ta", 1.168, 12.29, 16.865], ["Ta", 3.505, 4.591, 17.546], ["Ta", -1.168, 14.51, 17.611], ["Ta", 1.168, 9.521, 17.631], ["Ta", 3.505, 1.85, 18.352], ["Ta", 1.168, 6.762, 18.38], ["Ta", -1.168, 11.727, 18.415], ["Ta", 1.168, 13.956, 19.166], ["Ta", 1.168, 4.014, 19.145], ["Ta", -1.168, 8.953, 19.183], ["Ta", 1.168, 1.276, 19.938], ["Ta", 1.168, 11.184, 19.953], ["Ta", 3.505, 6.194, 19.932], ["Ta", 3.505, 3.453, 20.703], ["Ta", 1.168, 8.418, 20.721], ["Ta", -1.168, 13.388, 20.717], ["Ta", 1.168, 5.665, 21.492], ["Ta", -1.168, 10.622, 21.504], ["Ta", 3.505, 0.711, 21.503], ["Ta", -1.168, 7.865, 22.284], ["Ta", 1.168, 12.83, 22.292], ["Ta", 1.168, 2.918, 22.279], ["Ta", 1.168, 10.069, 23.057], ["Ta", 1.168, 0.163, 23.055], ["Ta", 3.505, 5.11, 23.05]], "upper_crystal": {"fills_the_heights_above_A": 23.449, "vectors_A": [[4.6737, 0.0, 0.0], [-2.3369, 4.9572, 0.0], [-2.3369, 2.2032, 0.779]], "atoms_A": [["Ta", -1.168, 16.129, 19.944]]}}, "notes_on_the_results": {"doubts": ["In the transmission's longer slab r²SCAN leaves a force of 0.16 eV/Å on a relaxed atom."]}, "run_times": ["r²SCAN relaxation between two leads, in our DFT code (130 atoms): 1,784 s on 32 vCPUs (Intel Xeon).", "r²SCAN transmission in our DFT code (191 atoms): 309 s on one H100.", "PBEsol transmission in our DFT code (191 atoms): 363 s on one H100.", "LAK transmission in our DFT code (191 atoms): 403 s on one H100.", "PBEsol+SOC transmission in our DFT code (191 atoms): 2,643 s on one H100."]}